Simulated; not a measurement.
{"formula": "MnAl2(PO4)2(OH)2·8H2O", "space_group": "P-1", "property": "band gap", "method": {"name": "HSE06, without phonons or spin–orbit coupling", "program": "dft", "known_error": "We have no test on such salts of divalent manganese, and in our tests on ten ionic halides without moments, to which it gave 4 to 6 eV, HSE06 was 1.1 to 2.6 eV narrower than the measured band gap."}, "notes": ["Excitations within a partly filled d shell can absorb light far below this gap.", "Coordinates of k are in the reciprocal axes of the conventional cell.", "The remaining notes are on the crystal's structure and ground state.", "r²SCAN+U can choose the wrong magnetic order, or give one to a crystal that really has none."], "caution": "The crystal's structure or ground state is in some doubt; see the notes after the results.", "values": {"band_gap_eV": 5.32, "gap_type": "direct", "valence_top_at": "Γ", "conduction_bottom_at": "Γ", "least_direct_gap_eV": 5.32, "sizes_of_the_largest_moments_within_atomic_spheres_μB": {"Mn": 4.3}}, "structure": {"cell": {"a": 5.234, "b": 6.934, "c": 10.328, "alpha": 96.74, "beta": 101.66, "gamma": 110.38}, "sites": [["Mn", "1a", 0, 0, 0], ["Al", "1f", 0.5, 0, 0.5], ["Al", "1h", 0.5, 0.5, 0.5], ["H", "2i", 0.0855, 0.6537, 0.813], ["H", "2i", 0.09, 0.5769, 0.264], ["H", "2i", 0.1682, 0.6726, 0.5116], ["H", "2i", 0.1941, 0.4059, 0.9505], ["H", "2i", 0.3158, 0.4951, 0.72], ["H", "2i", 0.3055, 0.9306, 0.2064], ["H", "2i", 0.3247, 0.4239, 0.1029], ["H", "2i", 0.3901, 0.3022, 0.6712], ["H", "2i", 0.463, 0.0153, 0.8713], ["P", "2i", 0.0123, 0.9222, 0.6636], ["O", "2i", 0.0848, 0.51, 0.8026], ["O", "2i", 0.0937, 0.905, 0.8123], ["O", "2i", 0.129, 0.2988, 0.4274], ["O", "2i", 0.1872, 0.9579, 0.352], ["O", "2i", 0.2609, 0.331, 0.0155], ["O", "2i", 0.2856, 0.0439, 0.6244], ["O", "2i", 0.3317, 0.9225, 0.1147], ["O", "2i", 0.3559, 0.7095, 0.497], ["O", "2i", 0.4574, 0.4582, 0.682]], "relaxed_in": "r²SCAN+U (U = 1.7 eV on Mn)", "starting_structure": "a calculated one from the Materials Project"}, "ground_state": {"method": "r²SCAN+U", "program": "dft", "energy_above_hull_meV_per_atom": 1, "band_gap_eV": 4.18, "magnetic_order": "ferromagnetic", "kind_of_order_is_decided_in_this_method": false}, "notes_on_the_results": {"notes": ["Both edges belong to the majority spin.", "The valence bands are as high at the zone-boundary point k = (0.5, 0, 0), to within 0.01 eV.", "The remaining notes are on the crystal's structure and ground state.", "The magnetic order is undecided, since the lowest states are too close to rank with confidence.", "The gap depends on the order: in r²SCAN+U and on the same k-points, another state, with opposed spins and no net moment, has a gap that is 0.07 eV wider."]}, "run_times": {"this_property": ["HSE06 single point with band energies (41 atoms, 18 k-points, bands at 6 k-points, spin-polarised): 40 s on 16 vCPUs (AMD EPYC)."]}}